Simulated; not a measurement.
{"formula": "YOF", "space_group": "P4/nmm", "property": "surface energy and band edges", "of": {"face": "(1 0 0)", "termination": "half a plane of YOF, with YOF at 1.92 Å beneath it as cut"}, "method": {"name": "r²SCAN on a slab, with HSE06 for the band edges that are marked so", "program": "dft", "known_error": "In our tests on ten faces, ionisation energies were on average 0.4 eV off in HSE06 and 0.8 in r²SCAN, and up to 1.1 and 1.7 too low (MgO), and seven faces' affinities 0.3 and 0.4 eV off on average, and up to 0.9 and 1.2; the surface energy is untested."}, "notes": ["The band edges are the crystal's own, and leave out the face's states in the gap.", "The cut leaves half of one plane on each side, and a face that ends in a whole plane can have very different values.", "The cut breaks 9.6 Y–F (2.48 Å) and 9.6 Y–O (2.24 Å) bonds per nm², for the two new faces together.", "The slab is bare and stoichiometric. A learned potential (PET-OMat) chose its cut and starting positions, from which r²SCAN relaxed it, with its middle held. A reconstruction may have been missed.", "The remaining notes are on the crystal's structure and ground state.", "A real form can lie above another if it is made at high pressure or temperature. DFT can also misrank two forms, as r²SCAN puts rutile above anatase, and hcp Co above bcc.", "The gap in r²SCAN is typically 20 to 30% too narrow, by our tests."], "caution": "Some of these results are doubtful; see the notes after them.", "structure": {"origin_choice": 2, "cell": {"a": 3.833, "c": 5.45}, "sites": [["Y", "2c", 0.25, 0.25, 0.2113], ["O", "2a", 0.75, 0.25, 0], ["F", "2b", 0.75, 0.25, 0.5]], "relaxed_in": "r²SCAN", "starting_structure": "a calculated one from the Materials Project", "slab": {"atoms": 72, "thickness_A": 23.0, "surface_cell": {"a": 3.83, "b": 10.9, "gamma": 90.0}}}, "values": {"surface_energy_J_per_m2": 1.05, "ionisation_energy_eV": 5.67, "electron_affinity_eV": 0.08, "ionisation_energy_hse06_eV": 6.36, "electron_affinity_hse06_eV": -0.28, "gap_at_face_eV": 4.76, "empty_surface_states_below_conduction_bottom_eV": 0.83, "tensile_surface_stress_averaged_over_directions_N_per_m": 1.4, "outer_atoms_move_out_from_slab_middle_A": {"O": -0.06, "Y": -0.25, "F": -0.1}}, "ground_state": {"method": "r²SCAN", "program": "dft", "energy_above_hull_meV_per_atom": 17, "magnetic_order": "none"}, "notes_on_the_results": {"notes": ["The lowest of the face's empty states lies only 0.91 eV under the vacuum level, and so may reach well outside the face.", "Another cut of this face gives 1.17 J/m².", "The remaining notes are on the crystal's structure and ground state.", "The crystal lies 17 meV per atom above another structure of this formula, a measured one (COD 2106385) in space group R-3m."]}, "run_times": {"this_property": ["The learned potential PET-OMat, first guess at the structure, which DFT may not use (6 atoms): 9 s on 4 vCPUs (Intel Xeon).", "The learned potential PET-OMat, screening and relaxations of candidate slabs, 3 runs (at most 128 atoms): from 34 s (1 face) to 4.6 min (12 faces) on 16 vCPUs (AMD EPYC), summing to 6.1 min.", "r²SCAN relaxation in a fixed cell, 8 runs (cell with vacuum): from 7 s (18 atoms, 25 k-points, 4 steps) to 43 s (72 atoms, 10 k-points, 6 steps) on 16 vCPUs, summing to 2.1 min.", "r²SCAN single point, 5 runs (cell with vacuum): from 8 s (36 atoms, 24 k-points) to 38 s (72 atoms, 12 k-points) on 16 vCPUs (AMD EPYC), summing to 88 s.", "r²SCAN single point, 11 runs: from 4 s (6 atoms, 168 k-points) to 39 s (48 atoms, 8 k-points, cell with vacuum) on 4 vCPUs (AMD EPYC), summing to 2.4 min.", "r²SCAN single point with band energies, 4 runs (cell with vacuum): from 13 s (24 atoms, 36 k-points, bands at 39 k-points) to 75 s (72 atoms, 12 k-points, bands at 21 k-points) on 16 vCPUs (AMD EPYC), summing to 2.2 min.", "r²SCAN single point with band energies, 2 runs (6 atoms, bands at 1 k-point): 4 s (64 k-points) and 4 s (108 k-points) on 4 vCPUs (AMD EPYC).", "HSE06 single point with band energies (6 atoms, 64 k-points, bands at 4 k-points): 8 s on 16 vCPUs (AMD EPYC).", "HSE06 single point, 4 runs (cell with vacuum): from 56 s (18 atoms, 16 k-points) to 12 min (48 atoms, 8 k-points) on 16 vCPUs (AMD EPYC), summing to 18 min.", "Together these used 8.3 vCPU-hours.", "These runs were for 4 cuts of its faces together."]}}